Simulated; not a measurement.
{"formula": "Ba2AgCo3F12", "space_group": "C2/m", "property": "band gap", "method": {"name": "HSE06, without phonons or spin–orbit coupling", "program": "dft", "known_error": "In our tests on 44 magnetic insulators of 3d metals, HSE06 missed the measured gap, mostly an edge of absorption, by 0.7 eV on average, and was usually too wide."}, "notes": ["The least direct gap is taken within one spin.", "Coordinates of k are in the reciprocal axes of the conventional cell.", "The remaining notes are on the crystal's structure and ground state.", "r²SCAN+U can choose the wrong magnetic order, or give one to a crystal that really has none.", "With a U, an order of the d orbitals can distort a crystal far more than it really does."], "caution": "The crystal's structure or ground state is in some doubt; see the notes after the results.", "values": {"band_gap_eV": 2.12, "gap_type": "between opposite spins", "valence_top_at": "zone-boundary point k = (1, 0, 0)", "conduction_bottom_at": "zone-boundary point k = (1, 0, −0.5)", "least_direct_gap_eV": 2.56, "least_direct_gap_at": "zone-boundary point k = (1, 0, −0.5)", "sizes_of_the_largest_moments_within_atomic_spheres_μB": {"Co": 3.13, "F": 0.15}}, "structure": {"cell": {"a": 12.172, "b": 7.33, "c": 6.726, "beta": 122.23}, "sites": [["Ag", "2a", 0, 0, 0], ["Ba", "4i", 0.3675, 0, 0.1563], ["Co", "2c", 0, 0, 0.5], ["Co", "4f", 0.25, 0.25, 0.5], ["F", "4i", 0.1578, 0, 0.7674], ["F", "4i", 0.3325, 0, 0.5492], ["F", "8j", 0.0534, 0.1959, 0.3715], ["F", "8j", 0.1883, 0.2183, 0.1546]], "relaxed_in": "r²SCAN+U (U = 2.3 eV on Co)", "starting_structure": "a calculated one from the Alexandria database"}, "ground_state": {"method": "r²SCAN+U", "program": "dft", "energy_above_hull_meV_per_atom": 51, "band_gap_eV": 0.89, "magnetic_order": "ferrimagnetic", "kind_of_order_is_decided_in_this_method": false}, "notes_on_the_results": {"notes": ["The valence top is in the minority spin, and the conduction bottom in the other.", "The remaining notes are on the crystal's structure and ground state.", "The crystal's relaxation moved far from the starting structure.", "The crystal's relaxation began in space group R-3m with 18 atoms in the primitive cell, and didn't keep that symmetry.", "The magnetic order is undecided, since the lowest states are too close to rank with confidence."]}, "run_times": {"this_property": ["HSE06 single point with band energies (18 atoms, 3×3×3 k-mesh, bands at 6 k-points, spin-polarised): 67 s on 16 vCPUs (AMD EPYC)."]}}